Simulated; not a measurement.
{"formula": "Ag2NiScF7", "space_group": "Imm2", "property": "surface energy and band edges", "of": {"face": "(0 1 3)", "terminations": ["2 F, with 2 F at 0.17 Å and AgNi2Sc at 0.84 Å beneath it as cut", "Ag2F3, with AgSc at 0.24 Å beneath it as cut"]}, "method": {"name": "r²SCAN+U (U = 2.4 eV on Ni) on a slab", "program": "dft"}, "notes": ["The cut breaks 8.3 Ag–F (2.35 to 2.66 Å), 5.0 Ni–F (2.00 Å) and 1.7 Sc–F (2.04 Å) bonds per nm², besides 0.8 Ag–F (2.77 Å) contacts, for the two new faces together.", "The slab's two sides differ, so its energy and stress are their means, and any pair of numbers is in the order of the terminations.", "With a U, the d or f electrons at a face may have several states, and no other was sought.", "The slab is bare and stoichiometric. A learned potential (PET-OMat) chose its cut.", "The remaining notes are on the crystal's structure and ground state.", "In our tests on five chlorides and bromides, the gap in r²SCAN with a U was up to 1.5 eV too narrow. We have tested no fluoride, whose gap may be several eV too narrow.", "r²SCAN+U can choose the wrong magnetic order, or give one to a crystal that really has none."], "caution": "Some of these results are doubtful; see the notes after them.", "structure": {"cell": {"a": 7.432, "b": 10.525, "c": 7.778}, "sites": [["Ag", "4c", 0.2421, 0, 0], ["Ag", "4d", 0, 0.2658, 0.2105], ["Ni", "4c", 0.2481, 0, 0.4618], ["Sc", "4d", 0, 0.2481, 0.7148], ["F", "2a", 0, 0, 0.371], ["F", "2b", 0, 0.5, 0.0482], ["F", "4d", 0, 0.1545, 0.944], ["F", "4d", 0, 0.3487, 0.4907], ["F", "8e", 0.1978, 0.1325, 0.6392], ["F", "8e", 0.1999, 0.3666, 0.7848]], "relaxed_in": "r²SCAN+U (U = 2.4 eV on Ni)", "starting_structure": "a calculated one from the Materials Cloud three-dimensional crystals database, as copied in the data set Massive Atomic Diversity", "slab": {"atoms": 154, "thickness_A": 17.6, "surface_cell": {"a": 7.43, "b": 16.68, "gamma": 77.1}}}, "values": {"mean_surface_energy_J_per_m2": null, "ionisation_energy_eV": null, "electron_affinity_eV": null}, "ground_state": {"method": "r²SCAN+U", "program": "dft", "energy_above_hull_meV_per_atom": 13, "magnetic_order": "antiferromagnetic"}, "notes_on_the_results": {"notes": ["As cut, the slab has an electric field inside, from a polar cut or from charge that passes between its sides, and it wasn't relaxed. Another termination of this face needn't have one. Such a field tilts a slab's levels, and makes its energy depend on its thickness. So its figures are unreliable, and none is given as a value."], "on_the_method": {"known_error": "None applies, since it gives no value."}}, "run_times": {"this_property": ["The learned potential PET-OMat, first guess at the structure, which DFT may not use (22 atoms): 11 s on 4 vCPUs (AMD EPYC).", "The learned potential PET-OMat, screening and relaxations of candidate slabs, 6 runs: from 9 s (at most 96 atoms) to 11 min (at most 96 atoms, 11 faces) on 16 vCPUs (AMD EPYC), summing to 25 min.", "r²SCAN+U single point, 22 runs (spin-polarised): from 23 s (22 atoms, 42 k-points) to 34 min (154 atoms, 9 k-points, cell with vacuum) on 16 vCPUs (Intel Xeon), summing to 2.8 h.", "r²SCAN+U single point (22 atoms, 36 k-points, spin-polarised): 86 s on 4 vCPUs (Intel Xeon).", "r²SCAN+U single point, 2 runs (132 atoms, spin-polarised, cell with vacuum): 13 min (32 k-points) and 13 min (36 k-points) on 32 vCPUs (Intel Xeon).", "r²SCAN+U relaxation in a fixed cell, 4 runs (6 k-points, spin-polarised, cell with vacuum): from 9.4 min (88 atoms, 14 steps) to 17 min (132 atoms, 10 steps) on 16 vCPUs (Intel Xeon), summing to 51 min.", "r²SCAN+U single point with band energies, 2 runs (132 atoms, 6 k-points, bands at 17 k-points, spin-polarised, cell with vacuum): 17 to 24 min each on 16 vCPUs (Intel Xeon).", "r²SCAN+U single point with band energies (22 atoms, 3×3×3 k-mesh, bands at 1 k-point, spin-polarised): 57 s on 4 vCPUs (Intel Xeon).", "HSE06 single point with band energies (22 atoms, 3×3×3 k-mesh, bands at 1 k-point, spin-polarised): 96 s on 16 vCPUs (AMD EPYC).", "Together these used 91 vCPU-hours.", "These runs were for 9 cuts of its faces together."]}}